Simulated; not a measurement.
{"formula": "ZnIn2Se2S2", "space_group": "P1", "property": "Seebeck coefficient against doping and temperature", "of": {"carriers": "holes"}, "method": {"name": "Boltzmann equation at a constant relaxation time, on r²SCAN's bands with spin–orbit coupling and without rVV10", "program": "The DFT code and BoltzTraP2 26.3.1", "known_error": "In our only tests with gaps over 1 eV in r²SCAN, on three oxides and TiCoSb, whose gaps reach 2.2 eV, it fell short of all 14 measured coefficients, typically by a third."}, "notes": ["BoltzTraP2 interpolated the bands from 592 k-points that symmetry leaves distinct, and misses further points near the edges by about 1 meV.", "Each mass is that of one parabolic band with as many holes and the same conductivity or Seebeck coefficient.", "The values without an axis are for grains of all orientations side by side. In so low a symmetry the axes are the conductivity's principal ones, which are found anew at each doping and temperature.", "While one sign of carrier conducts, the coefficient depends on how the relaxation time changes with energy, and not on its length. The second set of values has scattering in proportion to the density of states, which in doped crystals missed measurements by more, nearly always falling short, and sometimes had the wrong sign.", "Doping only moves the Fermi level in the static crystal's bands, which is crude at 10²¹ per cm³. Phonon drag and polarons are left out, and whether the crystal can be so doped or so heated isn't calculated.", "The remaining notes are on the crystal's structure and ground state.", "The gap in r²SCAN+rVV10 is typically 20 to 30% too narrow, by our tests."], "caution": "Some of these results are doubtful; see the notes after them.", "structure": {"cell": {"a": 5.554, "b": 5.603, "c": 6.878, "alpha": 113.34, "beta": 113.83, "gamma": 89.97}, "sites": [["Zn", "1a", 0, 0, 0], ["In", "1a", 0.5019, 0.4864, 0.0034], ["In", "1a", 0.7421, 0.2404, 0.5018], ["Se", "1a", 0.1322, 0.6447, 0.7328], ["Se", "1a", 0.9236, 0.8591, 0.2698], ["S", "1a", 0.3499, 0.3689, 0.2528], ["S", "1a", 0.6189, 0.0925, 0.7507]], "relaxed_in": "r²SCAN+rVV10", "starting_structure": "a calculated one from the Open Quantum Materials Database"}, "values": {"net_doping_per_cm3": [1e+18, 1e+19, 1e+20, 1e+21], "seebeck_coefficient_microvolt_per_K": {"300 K": [477, 286, 135, 59], "600 K": [618, 422, 241, 112], "900 K": [702, 504, 313, 153]}, "seebeck_coefficient_with_scattering_by_density_of_states_microvolt_per_K": {"300 K": [386, 197, 57, 18], "600 K": [508, 312, 136, 39], "900 K": [586, 389, 201, 65]}, "seebeck_coefficient_by_axis_microvolt_per_K": {"best conducting": {"300 K": [469, 277, 122, 50], "600 K": [597, 401, 220, 97], "900 K": [677, 480, 290, 136]}, "second": {"300 K": [492, 302, 156, 64], "600 K": [644, 447, 264, 120], "900 K": [722, 524, 331, 161]}, "third": {"300 K": [509, 319, 174, 77], "600 K": [676, 479, 294, 141], "900 K": [754, 556, 361, 183]}}, "conductivity_over_relaxation_time_1e18_per_ohm_m_s": {"300 K": [0.043, 0.42, 3.5, 26], "600 K": [0.033, 0.32, 3.0, 24], "900 K": [0.027, 0.27, 2.6, 23]}, "conductivity_over_relaxation_time_by_axis_1e18_per_ohm_m_s": {"best conducting": {"300 K": [0.093, 0.9, 7.0, 40], "600 K": [0.062, 0.61, 5.5, 37], "900 K": [0.047, 0.46, 4.4, 33]}, "second": {"300 K": [0.026, 0.25, 2.3, 23], "600 K": [0.023, 0.23, 2.3, 22], "900 K": [0.022, 0.22, 2.1, 20]}, "third": {"300 K": [0.011, 0.11, 1.1, 14], "600 K": [0.012, 0.12, 1.3, 14], "900 K": [0.013, 0.13, 1.3, 14]}}, "undoped_seebeck_coefficient_microvolt_per_K": {"900 K": -597}, "undoped_seebeck_coefficient_with_scattering_by_density_of_states_microvolt_per_K": {"900 K": -923}, "undoped_seebeck_coefficient_by_axis_microvolt_per_K": {"best conducting": {"900 K": -433}, "second": {"900 K": -678}, "third": {"900 K": -744}}, "undoped_conductivity_over_relaxation_time_1e18_per_ohm_m_s": {"900 K": 0.00017}, "undoped_conductivity_over_relaxation_time_by_axis_1e18_per_ohm_m_s": {"best conducting": {"900 K": 0.0002}, "second": {"900 K": 0.00016}, "third": {"900 K": 0.00013}}, "undoped_carriers_of_each_sign_per_cm3": {"900 K": 1100000000000000.0}, "fermi_level_below_the_valence_band_top_eV": {"300 K": [-0.08, -0.01, 0.07, 0.24], "600 K": [-0.23, -0.11, 0.02, 0.22], "900 K": [-0.41, -0.23, -0.05, 0.18]}, "conductivity_mass_in_electron_masses": {"300 K": [0.65, 0.67, 0.81, 1.1], "600 K": [0.87, 0.87, 0.93, 1.2], "900 K": [1.0, 1.0, 1.1, 1.2]}, "seebeck_mass_in_electron_masses": {"300 K": [0.88, 0.91, 1.1, 2.0], "600 K": [1.3, 1.3, 1.5, 2.1], "900 K": [1.7, 1.7, 1.7, 2.1]}, "highest_power_factor_over_relaxation_time_1e10_W_per_m_K2_s": {"300 K": 9.0, "600 K": 31, "900 K": 53}, "doping_at_that_power_factor_per_cm3": {"300 K": 1e+21, "600 K": 1e+21, "900 K": 1e+21}, "seebeck_coefficient_at_that_power_factor_microvolt_per_K": {"300 K": 60, "600 K": 112, "900 K": 153}, "with_a_coefficient_of_at_least_100_microvolt_per_K": {"highest_power_factor_over_relaxation_time_1e10_W_per_m_K2_s": {"300 K": 7.5}, "doping_at_that_power_factor_per_cm3": {"300 K": 2e+20}, "seebeck_coefficient_at_that_power_factor_microvolt_per_K": {"300 K": 101}}, "gap_of_these_bands_eV": 1.66}, "ground_state": {"method": "r²SCAN+rVV10", "program": "dft", "energy_above_hull_meV_per_atom": 18, "magnetic_order": "none"}, "notes_on_the_results": {"notes": ["The bands have a gap of 1.66 eV, against a gap of 1.70 eV without spin–orbit coupling.", "Within 0.3 eV of their top, the valence bands have maxima at Γ (one valley) and at Γ (one valley, 0.13 eV lower).", "The undoped values hang on the gap, and the coefficient above all on the assumption that electrons and holes have the same relaxation time. At 900 K they hold only for a perfect crystal, since a real one's defects can outnumber so few carriers. At 900 K the coefficient can be tens of μV/K off, since the sums count no state over 18 kT from the Fermi level. At 300 and 600 K the gap is too wide for the sums to give them.", "The highest power factor is sought among the dopings of 10¹⁷ to 10²¹ per cm³ that give the coefficient the carriers' own sign, and leave the Fermi level within 0.5 eV of the gap. At 600 and 900 K it is still rising at one of those limits. At 300 K its coefficient is under 100 μV/K in size, so the carriers' own conduction of heat would leave a poor thermoelectric."]}, "run_times": {"this_property": ["r²SCAN single point (7 atoms, 4×4×4 k-mesh): 13 s on 4 vCPUs (AMD EPYC).", "r²SCAN single point (7 atoms, 294 k-points): 16 s on 16 vCPUs (AMD EPYC).", "r²SCAN single point with band energies (7 atoms, 4×4×4 k-mesh, bands at 202 k-points): 14 s on 16 vCPUs (AMD EPYC).", "r²SCAN single point with band energies (7 atoms, 4×4×4 k-mesh, bands at 7 k-points): 12 s on 4 vCPUs (AMD EPYC).", "r²SCAN+SOC single point with band energies, 3 runs (7 atoms, 4×4×4 k-mesh): from 45 s (bands at 148 k-points) to 92 s (bands at 213 k-points) on 16 vCPUs (Intel Xeon), summing to 3.4 min.", "BoltzTraP2, band interpolation and Boltzmann transport (7 atoms, 10 bands, 592 irreducible k-points): 17 s on 4 vCPUs (AMD EPYC).", "BoltzTraP2, band interpolation and search for valleys (7 atoms, 10 bands, 592 irreducible k-points): 13 s on 4 vCPUs (AMD EPYC).", "Together these used 65 vCPU-minutes."]}}